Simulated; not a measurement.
{"film": "amorphous Ga–Zn oxide (Ga:Zn = 1:2)", "defect": "one added H", "method": "Plane-wave PAW DFT in VASP 6.6.1, with the potentials In_d, Ga_d_GW, Zn, O and H, at 450 eV, in a periodic amorphous cell of about 72 metal atoms, made self-consistent at the one k-point (¼, ¼, ¼). Each run begins with a rough one in PBEsol, which in a charged cell gives a BRMIX warning, as it starts from neutral atoms. Every run is a single point at a structure that r²SCAN relaxed in our DFT code, in a cell that a learned potential had quenched. A defect's structure is a minimum from a search about one site. It needn't be the lowest there, nor its charge the stable one. The cell has one defect for about 100 O, and a uniform background cancels any charge. Its O are matched to the perfect film's by the least movement, which also names any vacant site, and a distance from the defect is from the nearest of that site and its H. r²SCAN and LAK are meta-GGAs, and HSE06 is a screened hybrid. A shift is a core electron's binding energy, as XPS sees it, less its element's mean in the perfect cell. An initial-state shift has no hole, and is that of the depth of r²SCAN's 1s level, for the metals too. A shift with the hole comes from the cost in total energy of taking an electron from one atom's O 1s, In 3d, Ga 2p or Zn 2p shell and out of the cell, while the valence electrons relax, without spin, and the atoms and the other core electrons are held. That cost less the 1s level's depth is set against its mean over eight O, or two atoms of that metal, drawn at random from the perfect cell, and the difference is added to the initial-state shift. A defect's cell is aligned with the perfect one on the levels of the half of the atoms that lie furthest from the defect. The atoms described are any hydroxyl's O, the nearest metal to any H on metal and, where electrons are trapped, the nearby metal or pair of metals whose spheres gain most s electrons in r²SCAN. Beside an H, those must also match the metals that hold the electrons in our DFT code. If that leaves no O or no metal, the most changed one is added, which is that within 4 Å whose 1s level the defect moves most, up or down. In, Ga and Zn count as bonded to O within 2.65, 2.35 and 2.5 Å, and to H within 2.45, 2.2 and 2.25, and H to O within 1.3.", "film's_making": "The film is modelled by 7 cubic, periodic and stoichiometric cells of 156 atoms, with no surface and no hydrogen of their own. A learned potential cooled each from a melt, at 30 K/ps from 1,900 to 700 K, at no pressure. Most compositions were cooled more slowly, but those like this one then tend to crystallise. 1 more of this film's cells was dropped for beginning to crystallise. r²SCAN relaxed the cells to zero pressure, though a cube keeps a shear stress of about 1 GPa, and aged them: it put a vacancy (neutral, and +2) or a proton at each O, or a hydride beside each metal atom, relaxed, undid that and relaxed again, and kept any form that was over 0.04 eV lower with no O–O or metal–metal bond. A wider search can still find lower ones. A sputtered or ALD film isn't made so, and its structure may differ.", "known_errors": "An initial-state shift can have the wrong sign beside a defect: in our first 450 or so defects, r²SCAN's hole added 0.4 to 1.0 eV at a hydroxyl, and took 0.3 to 1.0 eV from a metal with trapped electrons, 0.2 ± 0.1 from a hydride's metal and 0.1 ± 0.2 from an O beside a vacancy. Beside a charged defect that was alone, with no free carriers, the shifts would be roughly 0.2 eV higher for each positive charge and lower for each negative one, which can be 100% of them, and that isn't added. The few drawn atoms leave the zero of the shifts with a hole unsure by about 0.04 eV, or 8% of a shift of 0.5 eV. In five defects' cells, a cutoff of 600 eV or four k-points moved r²SCAN's shifts by at most 0.01 eV, or 2% of their mean size. Between gases, such shifts were within about 5% of those of PySCF with all electrons, though each metal had only two or three gases. No larger cell was tried, and no second code has repeated a film.", "lab_check": "Against hydroxyls' measured O 1s shifts in eight crystalline hydroxides and oxyhydroxides, r²SCAN's were 14% (0.16 eV) off on average, mostly too small, which passes our bar of 25%. LAK's and HSE06's were 12% off. In amorphous InGaZnO₄, ZnGa₂O₄ and ZnAl₂O₄, seven separations of O 1s from a metal's line, less the same in that metal's own oxide, were 92% (0.23 eV) off in r²SCAN, which misses that bar, though the sources themselves scatter by 0.1 to 0.3 eV. The shifts of metal–metal bonds in GaSe and InSe had the right sign and were 33% too small, but are too few for a test. No shift at a vacancy or a hydride was checked.", "series": "XPS shifts: added H atoms in amorphous Ga–Zn oxide (Ga:Zn = 1:2)", "cell": {"name": "cell 5, site 126", "atoms_with_no_defect": "Ga24 Zn48 O84", "side_Å": 12.67, "film's_density_g/cm³": 5.14}, "charge": "+1", "hydrogen_is": "a hydroxyl", "atoms_within_4_Å_of_the_defect_or_described_below,_by_their_numbers_in_this_cell,_xyz_in_Å": "H 156: 0.00 0.00 0.00; O 108: -0.31 -0.92 -0.17; O 136: 1.06 1.34 0.27; Zn 28: 1.29 -1.56 -1.11; Zn 70: -2.11 -0.86 -1.08; Ga 5: 0.81 1.33 2.10; Zn 68: 0.15 -2.30 1.57; O 125: -0.58 0.27 2.84; Ga 7: 0.91 2.55 -1.13; O 132: 0.58 1.49 -2.59; O 137: 1.84 -0.34 2.47; O 126: -2.18 0.77 -2.08; Zn 59: -2.22 -0.46 2.14; Zn 71: 2.99 1.02 -0.39; O 134: 2.75 -0.46 -1.66; O 122: 1.46 -2.94 0.32; O 118: -3.23 -0.74 0.51; O 78: -0.46 2.93 2.08; Ga 8: -0.99 0.89 -3.43; O 103: -1.74 -2.48 2.16; O 142: 0.87 -3.09 -2.34", "about_this_form": ["The film doesn't go back once this defect is undone, so its changes include a lasting rearrangement."], "atoms": [{"line": "O 1s of atom 108", "is": "a hydroxyl's O", "neighbours_(and_how_many_O_each_metal_has)": "Zn at 1.96 Å (4 O), Zn at 2.02 Å (4 O), Zn at 2.27 Å (4 O); H at 0.990 Å", "from_the_defect_Å": 0.99, "in_the_perfect_film": "Zn at 1.93 Å (4 O), Ga at 2.00 Å (5 O), Zn at 2.01 Å (4 O), Zn at 2.04 Å (5 O)", "moved_from_there_Å": 2.08, "initial-state_shift_in_r²SCAN_eV": 0.47, "of_which_the_change_from_the_perfect_film_eV": 0.8, "shift_with_the_hole_eV": {"r²SCAN": 0.94, "LAK": 1.05, "HSE06": 0.94}}, {"line": "Zn 2p of atom 68", "is": "the most changed metal within 4 Å", "neighbours": "O at 1.92, 1.99, 2.06 and 2.27 Å; nearest metal Ga at 2.84 Å", "from_the_defect_Å": 2.79, "in_the_perfect_film": "O at 1.87, 1.94 and 1.96 Å; nearest metal Ga at 2.85 Å", "moved_from_there_Å": 0.34, "initial-state_shift_in_r²SCAN_eV": 0.36, "of_which_the_change_from_the_perfect_film_eV": -0.6, "shift_with_the_hole_eV": {"r²SCAN": 0.46, "LAK": 0.55, "HSE06": 0.47}}], "other_atoms_within_4_Å": {"columns": "the atom (and its neighbours), its distance from the defect in Å, its initial-state shift in r²SCAN, and the change in that from the perfect film, in eV", "rows": ["O 136 (Ga2Zn) 1.73 -0.05 0.07", "Zn 28 (4 O) 2.31 0.11 0.06", "Zn 70 (4 O) 2.52 -0.21 -0.16", "Ga 5 (5 O) 2.62 -0.35 0.00", "O 125 (Ga2Zn) 2.91 -0.22 0.01", "Ga 7 (4 O) 2.94 0.28 0.04", "O 132 (Ga2Zn) 3.05 0.06 -0.01", "O 137 (Ga3) 3.10 -0.51 0.06", "O 126 (GaZn2) 3.11 -0.31 0.38", "Zn 59 (4 O) 3.12 -0.27 -0.11", "Zn 71 (4 O) 3.18 -0.15 -0.03", "O 134 (GaZn3) 3.25 0.37 -0.07", "O 122 (GaZn3) 3.30 0.04 -0.46", "O 118 (Zn4) 3.35 0.03 -0.32", "O 78 (Ga2Zn2) 3.62 -0.05 0.00", "Ga 8 (5 O) 3.68 0.25 0.41", "O 103 (GaZn3) 3.72 0.23 -0.20", "O 142 (GaZn3) 3.97 0.46 0.37"]}, "initial-state_shifts_in_r²SCAN_of_the_cell's_83_O_other_than_a_hydroxyl's": {"mean_change_from_the_perfect_film_of_the_11_within_4_Å_eV": -0.02, "greatest_eV": {"here": 1.06, "at_the_same_sites_in_the_perfect_film": 0.82}, "number_over_+0.8_eV": {"here": 1, "at_the_same_sites_in_the_perfect_film": 1}}, "rough_addition_to_the_shifts_beside_the_defect_if_it_were_alone,_with_no_background_or_free_carriers,_as_a_point_charge_in_the_film's_calculated_static_permittivity_eV": 0.25, "mean_seconds_for_one_hole_on_16_vCPUs,_with_the_last_two_starting_from_r²SCAN's_orbitals": {"the start in PBEsol": 204, "r²SCAN": 247, "LAK": 253, "HSE06": 2158}, "run_times": ["r²SCAN ground state, with core levels and field gradients, in VASP, 2 runs (156 to 157 atoms): 407 to 606 s each on 16 vCPUs (AMD EPYC, Intel Xeon).", "single points with a core hole in r²SCAN, then LAK, then HSE06, in VASP, 2 runs (157 atoms): 2,746 to 2,983 s each on 16 vCPUs (AMD EPYC, Intel Xeon).", "LAK ground state, with core levels and field gradients, in VASP (157 atoms): 398 s on 16 vCPUs (Intel Xeon).", "HSE06 ground state, with core levels and field gradients, in VASP (157 atoms): 2,765 s on 16 vCPUs (AMD EPYC)."]}